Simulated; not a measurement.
{"formula": "SbP2O6", "space_group": "Cmcm", "property": "optical response and colour of a metal", "method": {"name": "r²SCAN", "program": "dft", "known_error": "In our tests on 21 metals, its reflectance near 633 nm missed the measured one by 4 percentage points in the median, but by 19 to 28 in copper, TiN and AuAl₂, and in an earlier test by 38 in VN."}, "notes": ["The spectrum is that of independent particles, without local fields or spin–orbit coupling. The free electrons' damping isn't calculated, but taken as 0.1 eV. The transitions between bands are smeared by 0.1 eV, and their lifetimes, which would smooth peaks and dips, are left out.", "A reflectance is a flat surface's at normal incidence, and the colour is that of its mirror reflection in daylight. They and ε are means over polarisations. The film is free-standing and has that mean ε, and the sunlight is AM1.5G. The sphere is far smaller than the wavelength, and a value for a range is a mean over photon energy. The dip is the lowest clear local minimum from 390 to 750 nm, and its place is only rough.", "The lowest plasmon is taken as the first energy at which ε₁ rises through zero with an ε₂ under 2, or under 5 if that zero is sharp. The strongest peak of energy loss can lie far higher."], "caution": "Some of these results are doubtful; see the notes after them.", "structure": {"cell": {"a": 11.105, "b": 8.945, "c": 5.031}, "sites": [["Sb", "4c", 0, 0.0867, 0.25], ["P", "8g", 0.1978, 0.413, 0.25], ["O", "8e", 0.3587, 0, 0], ["O", "8g", 0.1446, 0.2597, 0.25], ["O", "8g", 0.1689, 0.9242, 0.25]], "relaxed_in": "r²SCAN", "starting_structure": "a calculated one from the Alexandria database"}, "values": {"unscreened_plasma_energy_of_free_electrons_eV": 1.8, "least_unscreened_plasma_energy_over_polarisations_eV": 0.11, "polarisation_of_plasmon_and_onset": "along c", "lowest_plasmon_eV": 1.68, "interband_onset_eV": 3.78, "width_of_clear_window_above_plasmon_eV": 2.09, "reflectance_percent": {"450 nm": 10, "550 nm": 8, "633 nm": 8, "650 nm": 8}, "permittivity_at_633_nm": {"ε1": 3.0, "ε2": 0.05}, "dip_in_reflectance": {"wavelength_nm": 630, "reflectance_percent": 8}, "interband_ε2": {"0.5 eV": 0.01, "0.75 eV": 0.01, "1 eV": 0.01, "1.25 eV": 0.01, "1.5 eV": 0.01, "2 eV": 0.01, "3 eV": 0.01, "5 eV": 3.4}, "colour_CIELAB": {"L*": 35, "a*": 0, "b*": -6, "C*": 6}, "sunlight_absorbed_by_an_opaque_piece_percent": 78, "daylight_through_a_10_nm_film_percent": 98, "width_of_hyperbolic_range_eV": 1.33, "absorption_of_a_small_sphere_in_water_um2_per_um3": {"400 to 700 nm": 0.29, "700 to 1350 nm": 12}, "mean_interband_ε2_from_800_to_2500_nm": 0.01}, "ground_state": {"method": "r²SCAN", "program": "dft", "energy_above_hull_meV_per_atom": 95, "magnetic_order": "none"}, "notes_on_the_results": {"notes": ["The free electrons' plasma energy is 1.80 eV (0.1 along a, 0.1 along b and 3.1 along c). The plasmon is given for light polarised along c, where the crystal conducts best. With the transitions between bands, the lowest plasmon lies at 1.68 eV, where that polarisation's ε₁ rises through zero and ε₂, with the free electrons' part, is 0.20. By axis, the lowest plasmons are: none under 8 eV along a, none under 8 eV along b and 1.68 eV along c.", "Up to 8 eV, the mean ε₂ of the transitions between bands has local peaks of 4.0 at 4.8 eV and 2.9 at 6.7 eV. For light polarised along c, the ε₂ of the transitions between bands first reaches 1 at 3.78 eV. It stays under 1 from the plasmon up to 3.78 eV, which is a clear window of 2.09 eV.", "At 633 nm, by axis, ε is 3.9 + 0.00i along a, 4.3 + 0.02i along b and 0.95 + 0.13i along c. Depending on the polarisation, it reflects 11% along a, 12% along b and 0% along c, a contrast of 12 points.", "Between 0.5 and 5 eV, a small sphere of it in water absorbs with its most prominent peak at 1.19 eV, where its cross-section for each volume is 74 μm² per μm³ and ε is −3.5 + 0.57i for the polarisation that absorbs most. The sphere's plasmon needs ε₁ near −3.5 and a small ε₂.", "From 0.3 eV, the lowest energy that is looked at, to 1.63 eV the crystal is hyperbolic: ε₁ is negative for one polarisation and positive for another, and in both larger in size than ε₂. The loss matters least at 0.98 eV, where ε is 3.7 + 0.00i along a, 4.0 + 0.02i along b and −6.7 + 1.0i along c. Its upper end is set by the negative ε₁, and just beyond it ε is −0.20 + 0.22i along c.", "Its free electrons move almost only along one direction. Such a metal often opens a gap by a Peierls distortion, which needs a larger cell or less symmetry than the relaxation allows.", "The remaining notes are on the crystal's structure and ground state.", "The ground state's bands, in r²SCAN, touch or overlap only slightly, and that functional can close a real gap."]}, "run_times": {"this_property": ["r²SCAN single point with independent-particle optics (18 atoms, 252 k-points, 63-point k-mesh for the optics, 140 bands, k·p interpolation between the k-points): 27 s on 16 vCPUs (AMD EPYC)."]}}